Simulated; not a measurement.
{"material": "amorphous Al₅₀Si₅₀ oxynitride with 35% N", "nominal_atomic_percent": {"Al": 20.09, "N": 20.94, "O": 38.89, "Si": 20.09}, "how_its_cells_were_made": "The learned potential PET-MAD-S 1.6 cooled 6 melts of about 102 atoms (starting temperature 3800 to 4300 K) at 84 to 94 K/ps, with its pressure corrected to DFT's, to 45% of their starting temperature, and then to 300 K in a few ps. VASP, in r²SCAN+rVV10 without spin, then relaxed each glass's atoms and volume at 0 K. Springs kept the hot anions from pairing. So fast a quench leaves more disorder than a real glass has, and the composition may really crystallise or unmix.", "cell": "Number 1 of 6. One cell's values scatter about the glass's.", "atoms_in_the_cell": {"Al": 21, "N": 21, "O": 40, "Si": 20}, "structure": {"method": "A learned potential's quench, last relaxed in r²SCAN+rVV10 by our DFT code.", "cubic_cell_side_angstrom": 10.532, "positions_angstrom": {"Al": [[8.81, 8.21, 5.8], [9.43, 6.78, 2.92], [8.14, 5.18, 1.18], [2.75, 2.32, 0.06], [9.53, 10.16, 7.42], [3.83, 1.48, 3.1], [9.36, 3.0, 6.98], [3.91, 0.88, 8.25], [1.1, 7.7, 6.74], [8.28, 6.72, 8.84], [9.42, 9.97, 2.71], [7.81, 1.23, 4.48], [6.3, 6.26, 3.05], [1.97, 6.63, 3.67], [3.59, 7.93, 6.5], [0.7, 4.41, 2.48], [7.2, 8.29, 0.99], [0.62, 1.43, 3.43], [2.46, 6.87, 9.25], [4.13, 4.19, 9.21], [4.01, 7.66, 1.42]], "N": [[1.09, 1.87, 9.89], [9.98, 1.37, 7.35], [7.92, 9.39, 6.86], [0.5, 2.71, 2.02], [4.62, 3.21, 2.56], [5.38, 0.39, 7.19], [2.26, 10.41, 3.5], [7.76, 6.84, 1.98], [0.6, 7.44, 2.74], [2.4, 8.86, 1.02], [4.86, 6.01, 1.92], [5.69, 4.92, 8.6], [4.05, 1.57, 4.98], [6.53, 10.47, 4.68], [2.44, 8.01, 7.88], [7.01, 4.55, 3.64], [7.52, 9.76, 2.19], [2.18, 7.74, 5.18], [2.35, 1.32, 7.3], [0.3, 0.21, 1.74], [0.71, 5.83, 6.69]], "O": [[7.66, 2.51, 5.62], [6.26, 7.74, 4.04], [3.95, 10.21, 9.54], [6.4, 4.77, 6.08], [10.12, 8.4, 0.7], [1.45, 6.58, 0.12], [3.45, 7.85, 3.14], [8.02, 8.17, 9.95], [0.63, 3.47, 7.71], [9.21, 4.22, 5.52], [2.86, 1.21, 1.44], [3.98, 7.36, 10.03], [10.11, 9.87, 9.05], [5.47, 8.68, 0.72], [2.78, 3.8, 6.28], [4.1, 9.38, 5.37], [7.02, 3.85, 1.18], [9.43, 0.83, 3.9], [9.7, 5.19, 2.02], [1.4, 2.24, 4.76], [7.0, 1.87, 2.92], [0.73, 5.15, 4.15], [4.93, 0.2, 2.58], [9.93, 7.24, 8.74], [6.92, 2.69, 9.36], [7.41, 6.68, 7.37], [9.25, 6.64, 4.87], [10.34, 8.82, 6.41], [8.38, 4.09, 7.88], [8.0, 5.34, 9.93], [3.92, 2.41, 9.22], [3.39, 4.08, 0.37], [5.83, 8.69, 8.57], [8.7, 8.84, 4.07], [8.98, 1.62, 0.24], [2.69, 5.13, 8.52], [4.81, 6.75, 6.6], [2.42, 5.12, 2.54], [7.5, 0.21, 8.97], [6.36, 1.03, 0.55]], "Si": [[0.91, 1.79, 8.14], [5.05, 0.3, 5.54], [1.74, 4.61, 7.25], [5.99, 5.87, 7.18], [9.67, 8.52, 9.7], [0.04, 1.67, 0.73], [3.9, 4.63, 1.9], [6.37, 0.53, 2.04], [7.49, 4.08, 5.18], [6.32, 3.41, 2.56], [2.65, 2.17, 5.81], [6.65, 9.93, 7.81], [4.71, 8.82, 9.72], [1.07, 7.79, 1.15], [10.28, 5.46, 5.39], [7.2, 4.19, 8.96], [2.0, 10.29, 1.8], [2.89, 9.0, 4.21], [7.04, 9.12, 3.83], [7.55, 1.4, 10.04]]}}, "density": {"method": "The volume that VASP's r²SCAN+rVV10 gave after the learned potential's quench.", "known_error": "It was 4% from the measured density (root mean square) in 45 oxide glasses and dense films.", "g_per_cm3": 2.93}, "thermal_conductivity": {"method": "Calculated by the harmonic theory of Allen and Feldman, in r²SCAN+rVV10 without spin, by our plane-wave PAW DFT code. That relaxed the cell's atoms again at its volume, to 0.003 eV/Å, and found its force constants by perturbation theory, at 500 eV and Γ. They were interpolated to 4×4×4 wavevectors, with the long-ranged forces of the Born charges. A mode's diffusivity sums its couplings to the others by the heat flux, and we gave that sum's delta function a Gaussian's standard deviation of 1.6 meV, which is four spacings of the lower half of the modes. The modes have Bose–Einstein statistics, and the structure is frozen at every temperature. Anharmonicity, the long free paths of sound waves, any electrons' heat and a film's interfaces are left out.", "known_error": "It usually reads low, and it failed its check on films. For about 55 bulk oxide glasses at room temperature, it gave a median 0.8 of the measured value, and 0.65 to 1.1 for eight in ten. About a quarter of those were measured as diffusivities, which we multiplied by our own heat capacities. For 19 oxide and nitride films the median was 0.8 too, but that range was 0.5 to 1.6, and it predicted the changes between one laboratory's films no better than assuming none. In–Zn and In–Ga–Zn oxides read 0.45 to 0.75, and no oxide of Hf or Zr could be checked. Other temperatures are nearly unchecked, and the cold values can be much lower still, as Si₃N₄'s was at 100 K.", "at_300_k_w_per_m_k": 1.26, "along_x_y_and_z_at_300_k_w_per_m_k": [1.2, 1.25, 1.32], "by_temperature_w_per_m_k": {"100 K": 0.499, "150 K": 0.779, "200 K": 0.989, "250 K": 1.14, "300 K": 1.26, "400 K": 1.41, "500 K": 1.5, "600 K": 1.55}}, "dielectric_response": {"method": "Perturbation theory in r²SCAN+rVV10 by our DFT code, on a shifted 2×2×2 mesh, with the ions' part from the harmonic modes at Γ. One soft mode can dominate that part in a cell.", "known_error": "These weren't themselves checked against measurements. In 356 oxide cells both constants were a median 2% above those of a method in VASP, whose static constant erred by about 25% against measured oxides. That one was 1.6 to 1.8 times too high for five of nine films with much La or Zr, and only 0.4 to 0.6 of the four highest measured constants, those of Nb₂O₅, SrTa₂O₆, LaLuO₃ and a bismuth borate.", "electronic_dielectric_constant": 3.14, "static_dielectric_constant": 7.91, "mean_born_charges_e": {"Al": 2.76, "N": -2.19, "O": -1.9, "Si": 3.2}}, "run_times": ["r²SCAN+rVV10 relaxation, perturbation theory with a field and Allen–Feldman sums in our DFT code (102 atoms): 234 s on 16 vCPUs (AMD EPYC)."]}